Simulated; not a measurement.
{"formula": "SrBi2O6", "space_group": "P6_3/mcm", "property": "Seebeck coefficient against doping and temperature", "of": {"carriers": "holes"}, "method": {"name": "Boltzmann equation at a constant relaxation time, on r²SCAN's bands with spin–orbit coupling", "program": "The DFT code and BoltzTraP2 26.3.1", "known_error": "In our only tests with gaps over 1 eV in r²SCAN, on three oxides and TiCoSb, whose gaps reach 2.2 eV, it fell short of all 14 measured coefficients, typically by a third. Our checks add no k-points between the lines that a note describes, so a value can occasionally be off by several times what they show, above all where many bands cross near an edge, as in a supercell."}, "notes": ["Each mass is that of one parabolic band with as many holes and the same conductivity or Seebeck coefficient.", "The values without an axis are for grains of all orientations side by side.", "While one sign of carrier conducts, the coefficient depends on how the relaxation time changes with energy, and not on its length. The second set of values has scattering in proportion to the density of states, which in doped crystals missed measurements by more, nearly always falling short, and sometimes had the wrong sign.", "Doping only moves the Fermi level in the static crystal's bands, which is crude at 10²¹ per cm³. Phonon drag and polarons are left out, and whether the crystal can be so doped or so heated isn't calculated.", "The remaining notes are on the crystal's structure and ground state.", "The gap in r²SCAN is typically 20 to 30% too narrow, by our tests."], "caution": "Some of these results are doubtful; see the notes after them.", "values": {"net_doping_per_cm3": [1e+18, 1e+19, 1e+20, 1e+21], "seebeck_coefficient_microvolt_per_K": {"300 K": [656, 458, 264, 102], "600 K": [756, 557, 361, 177], "900 K": [813, 615, 417, 225]}, "seebeck_coefficient_with_scattering_by_density_of_states_microvolt_per_K": {"300 K": [600, 402, 209, 46], "600 K": [686, 488, 291, 104], "900 K": [733, 545, 347, 154]}, "seebeck_coefficient_by_axis_microvolt_per_K": {"a": {"300 K": [647, 449, 254, 81], "600 K": [730, 532, 334, 147], "900 K": [788, 591, 393, 202]}, "c": {"300 K": [661, 463, 270, 112], "600 K": [768, 570, 374, 190], "900 K": [823, 625, 427, 234]}}, "conductivity_over_relaxation_time_1e18_per_ohm_m_s": {"300 K": [0.013, 0.13, 1.3, 11], "600 K": [0.01, 0.1, 0.99, 8.7], "900 K": [0.0071, 0.071, 0.7, 6.4]}, "conductivity_over_relaxation_time_by_axis_1e18_per_ohm_m_s": {"a": {"300 K": [0.0077, 0.076, 0.75, 5.9], "600 K": [0.005, 0.049, 0.48, 3.9], "900 K": [0.0031, 0.031, 0.3, 2.6]}, "c": {"300 K": [0.025, 0.25, 2.5, 22], "600 K": [0.02, 0.2, 2.0, 18], "900 K": [0.015, 0.15, 1.5, 14]}}, "undoped_seebeck_coefficient_microvolt_per_K": {"900 K": -726}, "undoped_seebeck_coefficient_with_scattering_by_density_of_states_microvolt_per_K": {"900 K": -928}, "undoped_seebeck_coefficient_by_axis_microvolt_per_K": {"a": {"900 K": -878}, "c": {"900 K": -450}}, "undoped_conductivity_over_relaxation_time_1e18_per_ohm_m_s": {"900 K": 0.00029}, "undoped_conductivity_over_relaxation_time_by_axis_1e18_per_ohm_m_s": {"a": {"900 K": 0.00028}, "c": {"900 K": 0.00031}}, "undoped_carriers_of_each_sign_per_cm3": {"900 K": 4900000000000000.0}, "fermi_level_below_the_valence_band_top_eV": {"300 K": [-0.13, -0.07, -0.01, 0.09], "600 K": [-0.33, -0.21, -0.09, 0.04], "900 K": [-0.57, -0.39, -0.21, -0.02]}, "conductivity_mass_in_electron_masses": {"300 K": [2.1, 2.1, 2.1, 2.5], "600 K": [2.8, 2.8, 2.9, 3.2], "900 K": [4.0, 4.0, 4.0, 4.4]}, "seebeck_mass_in_electron_masses": {"300 K": [3.5, 3.5, 3.5, 3.7], "600 K": [3.8, 3.8, 3.8, 3.9], "900 K": [4.0, 4.0, 4.0, 4.0]}, "highest_power_factor_over_relaxation_time_1e10_W_per_m_K2_s": {"300 K": 13, "600 K": 27, "900 K": 32}, "doping_at_that_power_factor_per_cm3": {"300 K": 5e+20, "600 K": 1e+21, "900 K": 1e+21}, "seebeck_coefficient_at_that_power_factor_microvolt_per_K": {"300 K": 141, "600 K": 177, "900 K": 225}, "gap_of_these_bands_eV": 1.68}, "structure": {"cell": {"a": 5.547, "c": 10.947}, "sites": [["Sr", "2a", 0, 0, 0.25], ["Bi", "4d", "1/3", "2/3", 0], ["O", "12k", 0.3694, 0, 0.1068]], "relaxed_in": "r²SCAN", "starting_structure": "a guess, made by putting other elements into another crystal's structure, and relaxing or resizing it with learned potentials"}, "ground_state": {"method": "r²SCAN", "program": "dft", "energy_above_hull_meV_per_atom": 31, "magnetic_order": "none"}, "notes_on_the_results": {"notes": ["The bands have a gap of 1.68 eV, against a gap of 1.65 eV without spin–orbit coupling.", "Within 0.3 eV of their top, the valence bands have maxima at K (2 valleys) and at a point near k = (0.2, 0.2, 0) (2 valleys, 0.29 eV lower). Here k is in the reciprocal axes of the conventional cell. Valleys with a barrier of under 15 meV between them count as one. Where two bands cross, the interpolation can make the crossing look like a valley.", "The sums count the calculated bands' states within 1.2 eV of the band edges, with BoltzTraP2's limit on the Fermi function's argument (fd._FD_XMAX) set to 60. For the second set, our script finds the mean squared velocity at each energy in bins of 0.005 meV, on up to eight randomly shifted k-meshes.", "BoltzTraP2 interpolated the bands from 162 k-points that symmetry leaves distinct, and misses further points near the edges by about 1 meV. The crystal's lattice planes lie up to 10.9 Å apart, so each k-point near a band edge was put on a line of 16 across the zone, at right angles to those planes. As a check, the sums were repeated with lines of half as many, and with a Fourier series that is smoother from one line to the next, each time with other random shifts. That changes the given tables of Seebeck coefficients and conductivities by 5% or less, with a coefficient's size taken as at least 86 μV/K and at most 500.", "At 900 K and light doping, the undoped crystal's own electrons and holes shrink the second set's values. Those values then hang on the gap.", "The undoped values hang on the gap, and the coefficient above all on the assumption that electrons and holes have the same relaxation time. At 900 K they hold only for a perfect crystal, since a real one's defects can outnumber so few carriers. At 300 and 600 K so few carriers cross the gap that they aren't given.", "The highest power factor is sought among the dopings of 10¹⁷ to 10²¹ per cm³ that give the coefficient the carriers' own sign, and leave the Fermi level within 0.5 eV of the gap. At 600 and 900 K it is still rising at one of those limits.", "The remaining notes are on the crystal's structure and ground state.", "Another structure of this formula, a measured one (COD 1544910) in space group P-31m, lies 10 meV per atom below the crystal."]}, "run_times": {"this_property": ["r²SCAN+SOC single point with band energies, 2 runs (18 atoms, 48 k-points): 16 s (bands at 24 k-points) and 60 s (bands at 80 k-points) on 16 vCPUs (Intel Xeon).", "r²SCAN+SOC single point with band energies (18 atoms, 48 k-points, bands at 104 k-points): 1.8 min on 16 vCPUs (Intel Xeon).", "BoltzTraP2, band interpolation and Boltzmann transport, 3 runs (18 atoms, 20 bands): from 16 s (90 irreducible k-points) to 21 s (162 irreducible k-points) on 4 vCPUs (AMD EPYC), summing to 56 s.", "BoltzTraP2, band interpolation and search for valleys (18 atoms, 20 bands, 64 irreducible k-points): 3 s on 4 vCPUs (AMD EPYC).", "Together these used 53 vCPU-minutes."]}}